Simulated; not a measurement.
{"formula": "Sr2YTaO6", "space_group": "P2_1/c", "property": "point defect", "of": {"defect": "Ni on Ta's site"}, "method": {"name": "r²SCAN supercell at one k-point, searched from several starting structures in PBEsol, relaxed in VASP, given its energies by single points in our DFT code, corrected for its size, and set against HSE06's band edges", "program": "VASP 6.6.1 for the supercells' structures, with our DFT code for their energies, our DFT code for the band edges and the permittivity, and pydefect 0.10.1 for the correction", "known_error": "Twenty-nine levels of Ti to Cu, nearly all in tetrahedral semiconductors, were 0.2 eV from measured ones on average, but both in gaps of over 3.5 eV were 0.8 too high, and localised holes were up to 0.8 eV too deep; formation energies were 0.5 eV off for Schottky and Frenkel pairs, nearly all in halides, and a like calculation of neutral oxygen vacancies was 0.8 eV off. All those tests but the oxygen vacancies' had VASP's energies for the supercells, and not our DFT code's. The cells weren't relaxed again in our DFT code, which would usually change the energies only slightly. A capture's relaxation and emission peak are more sensitive to that."}, "notes": ["Charges from +3 to −4 were calculated, in a supercell of 80 atoms whose images lie 11.6 Å apart. There, at one mean-value k-point, away from Γ, VASP relaxed 37 defect structures with PBEsol, and then, with r²SCAN, the best at each charge that the defect held. A relaxation stops, often at its first step in the second functional, once it is predicted to gain under 4 meV more in the first or 8 meV in the second, and that gain is counted. One that runs out of steps may have up to 50 meV left. The size correction (after Kumagai and Oba) uses a static permittivity of 24 to 29 by axis.", "The remaining notes are on the crystal's structure and ground state.", "In a wide-gap oxide of Ti, V, Nb, Ta, Mo or W, the gap in r²SCAN is typically 0 to 15% below the measured edge of absorption, by our tests."], "caution": "Some of these results are doubtful; see the notes after them.", "structure": {"cell": {"a": 5.808, "b": 5.883, "c": 10.069, "beta": 125.03}, "sites": [["Sr", "4e", 0.258, 0.0362, 0.7497], ["Y", "2a", 0, 0, 0], ["Ta", "2d", 0.5, 0, 0.5], ["O", "4e", 0.1848, 0.0237, 0.2655], ["O", "4e", 0.2678, 0.6973, 0.041], ["O", "4e", 0.3502, 0.226, 0.0447]], "relaxed_in": "r²SCAN", "starting_structure": "a measured one from the Crystallography Open Database"}, "values": {"host_band_gap_eV": 5.47, "stable_charges": [2, 0, -1, -2, -3], "further_charges_may_be_stable": true, "transition_levels": [{"charges": "+2/0", "above_valence_band_eV": null, "below_conduction_band_eV": null}, {"charges": "0/-1", "above_valence_band_eV": 1.19, "below_conduction_band_eV": 4.28, "kind": "hole localised at the defect"}, {"charges": "-1/-2", "above_valence_band_eV": 3.0, "below_conduction_band_eV": 2.47}, {"charges": "-2/-3", "above_valence_band_eV": 3.22, "below_conduction_band_eV": 2.26}], "formation_energy_with_fermi_level_at_valence_band_top_eV": {"+2": 0.25, "+1": 1.13, "0": 1.98, "-1": 3.17, "-2": 6.17, "-3": 9.39}, "formation_energy_with_fermi_level_in_mid_gap_eV": 0.43, "growth_for_these_energies": {"favours_the_defect": "most", "chemical_potentials_from_elements_at_0_K_eV": {"Ni": -1.62, "Ta": -10.33}, "in_equilibrium_with": ["O₂ gas at 1000 K and 1 bar", "solid SrO from the Materials Project", "solid Sr₉Ni₇O₂₁ from the Materials Project", "solid SrY₂O₄ from the Materials Project"]}, "unpaired_electrons": {"+2": 1, "0": 1, "-1": 0, "-2": 1, "-3": 2}, "capture_of_a_carrier": {"charge_before": -2, "captures": "hole", "zero_phonon_line_eV": 3.0, "relaxation_energy_eV": 1.01, "mean_phonon_energy_meV": 58, "huang_rhys_factor": 17.3, "classical_barrier_to_nonradiative_capture_eV": 0.98, "emission_peak_if_radiative_eV": 1.99, "emission_width_at_300_K_eV": 0.64}}, "ground_state": {"method": "r²SCAN", "program": "our DFT code", "energy_above_hull_meV_per_atom": 0, "magnetic_order": "none"}, "notes_on_the_results": {"notes": ["Aligned by the mean electrostatic potential, HSE06's valence-band top lies 0.76 eV below r²SCAN's, and its conduction-band bottom 0.29 eV above r²SCAN's, whose gap is 4.42 eV with the supercell's settings. These values leave out spin–orbit coupling, which narrows the ground state's gap by 0.05 eV. Unless it is said below, a deep level stays put while those edges move, so its depth changes by that edge's shift.", "The formation energies and levels are from single points in our DFT code with r²SCAN, at the same k-point, on the structures that VASP relaxed: the perfect cell's and the defect's at charges of +3, +2, +1, 0, −1, −2 and −3, and also as the trapped hole distorts it. The elements' energies are our DFT code's too, as the chemical potentials are. The structures, the spins, the orbitals that decide which states count and the relaxation that follows a capture are VASP's. So are r²SCAN's own gap and band edges above, and the energy by which the perfect crystal traps a carrier, which therefore compares only roughly with the energies here.", "The level (+2/0) isn't settled, since if the localised hole comes out too deep, it comes out too near the valence band. The crossing (+2/−1) doesn't depend on that, and lies 0.97 eV above the valence-band top. At the level (0/−1) the hole is localised on a single O (one with 1 Ni, 4 Sr and 1 Y neighbours). Its energy is taken from the orbital that it empties, in the distorted cell with that orbital filled, since r²SCAN would spread it out, and moves with the valence-band top from r²SCAN to HSE06.", "At a charge of −3, with two unpaired electrons and 81% of the atoms' spin on one Ni, it has 6 O at 2.08 to 2.11 Å, where Ta had 6 O at 2.00 Å. At a charge of −2, with one unpaired electron and 73% of the atoms' spin on one Ni, it has 6 O at 1.95 to 2.12 Å, where Ta had 6 O at 2.00 Å. At a charge of −1, it has 6 O at 1.93 Å, where Ta had 6 O at 2.00 Å. At a charge of +2, with one unpaired electron and 50% of the atoms' spin on two O, it has 6 O at 1.82 to 1.93 Å, where Ta had 6 O at 2.00 Å, and 2 O atoms have moved 0.6 to 0.8 Å off their sites, and two O have formed a bond of 1.46 Å. At a charge of 0 the defect has the localised hole. 53% of its orbital is on one O, with 21% in all on two more O and 10% on one Ni nearby. The first O's bond to Ni, of 1.93 Å, shortens by 0.09 Å, its bond to Y, of 2.22 Å, lengthens by 0.21 Å, and its 4 bonds to Sr, of 2.56 to 3.06 Å, lengthen by between 0.06 and 0.16 Å.", "At a charge of −2 the defect can capture a hole from the valence-band top, which frees 3.00 eV. The atoms then move, by 2.5 amu^½ Å in mass-weighted distance, and give 1.01 eV to phonons, so the emission peaks at 1.99 eV. Of that relaxation, 0.39 eV is the correction for the cell's size, mostly for the ions' polarisation beyond it. The motion and its forces are only those within the cell. By the forces that set off that motion, the phonons' mean energy is 58 meV, and so the Huang–Rhys factor is 17. That makes the band 0.57 eV wide at half its height in the cold, and 0.64 eV at 300 K. The two states' parabolas cross 0.98 eV up, which is the classical barrier to capture without light. Any error in HSE06's gap passes into these energies. Stiff modes rule the phonons' mean energy, so the Huang–Rhys factor is a lower bound. This isn't the light of a transition within Ni's own d or f shells, which wasn't calculated. The hole is taken from its band's edge, though by this method it first traps itself in this crystal, by 0.72 eV, which would lower the zero-phonon line by as much. In our tests in GaN, this method's emission peaks were 0.15 to 0.9 eV too low.", "At a charge of +2 at least one starting structure didn't settle, or rearranged the whole cell, and is left out. Where Ni has a partly filled d or f shell, its levels are less sure, since r²SCAN misplaces such a shell.", "By this method a hole also traps itself in the perfect crystal, by 0.72 eV, so no more than the rest of its depth binds it to the defect.", "These numbers aren't settled, and are only for information. Counted from the valence-band top, the runs put the level (+2/0) at 0.86 eV.", "With the Fermi level at the valence-band top, the formation energy is 1.34 eV at a charge of +3. By these runs that charge is never stable, and in a larger cell the defect may not keep it.", "O₂ is taken as no richer than at 1000 K and 1 bar, and all else is at 0 K. With the Fermi level less than 2.39 eV below the conduction-band bottom its energy is below zero, so it would form until it had pushed the Fermi level back.", "The charge −2 is stable by only 0.11 eV, which is within this method's error, so it may not be stable at all. Only the nearest neighbours are listed, so longer bonds may be left out. In such a compound of Ta, HSE06's gap may be too wide as well as too narrow, and the levels' depths err with it. The edges' error also passes into the formation energies of charged states, and of those with a shallow or localised carrier."]}, "run_times": {"this_property": ["Our DFT code, r²SCAN single point, 10 runs: from 21 s (20 atoms, 36 k-points) to 89 s (80 atoms, 1 k-point, spin-polarised, charged cell) on 4 vCPUs (Intel Xeon), summing to 8.1 min.", "Our DFT code, HSE06 single point with band energies (20 atoms, 24 k-points, bands at 4 k-points): 85 s on 16 vCPUs (AMD EPYC).", "Our DFT code, r²SCAN single point with band energies, 2 runs (20 atoms, 64 k-points): 21 s (bands at 14 k-points) and 37 s (bands at 4 k-points) on 4 vCPUs (Intel Xeon).", "Our DFT code, r²SCAN DFPT Γ-point phonons, permittivity and Born charges with their ground state (20 atoms, 36 k-points, further k-points of its own for the field's response): 33 s on 16 vCPUs (AMD EPYC).", "pydefect, finite-size charge corrections, 52 runs: 2 to 3 s each on 4 vCPUs (AMD EPYC), summing to 1.9 min.", "Its runs, timed or not, include those on the perfect crystal, and any on an element, but not those behind its hull of competing phases."]}}